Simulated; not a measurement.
{"material": "amorphous SiO₂/largely crystalline HfO₂ with an oxide layer of 75% Sm and 25% Zr", "family": "dipole layers between amorphous silica and largely crystalline hafnia", "design": {"dopant": "Zr", "codopant": "Sm", "share": 75}, "added_cations_1e14_per_cm2": {"Sm": 5.44, "Zr": 1.81}, "method": "Learned potentials made this structure. NEP89 quenched the two films, and PET-MAD relaxed them, and then, with every mass set to 25 u, melted the middle of the stack at 5000 K, held it at 3200 K for 4.5 ps, cooled it to 1400 K in 9 ps and then to 100 K, and relaxed it. r²SCAN in our DFT code at 500 eV (PAW, Γ point, dipole correction) then relaxed it for up to 12 steps, towards 0.12 eV/Å. Atoms tagged 0 stayed where the potentials put them, and those tagged 2 moved as one body. The undoped stacks' and crystalline oxides' values were calculated beforehand in our DFT code, with the same PAW files. A threshold shift is the vacuum step of a blank, which is the same stack with a layer of HfO₂, less this stack's. The learned potential is poor for open 4f shells, so it melted Y in place of Sm, and only the DFT relaxation tells the two apart. There Sm is trivalent, with its 4f electrons held in the core, so their levels are left out of the gap.", "check_against_measurements": "This method missed its check: for six elements, differences between mean shifts were 0.32 V off, where 0.25 was allowed and predicting no change gives 0.44. That supports a large change's direction, and not its size. The other quantities are unchecked. No measured shift was compared for Sm. No measured shift was compared for Zr.", "limits": "There is no silicon channel, gate metal or fixed charge, and the layer was put at the interface by hand. The potentials have no explicit long-range electrostatics. PET-MAD's energies favour large dipoles more than r²SCAN's do, so it probably exaggerates differences between layers. The slab's free faces can set its gap. The melt's height is fixed by an assumed volume for each oxide, which the added thickness mostly repeats.", "note": "This is one small glass. Its step scatters from glass to glass by 0.6 to 1.2 V, depending on the layer, so only the mean of many is a prediction. A state's shares are as our DFT code divides it among the atoms, and another division would give other shares.", "caution": "Some of these results are doubtful; see the notes after them.", "zero_of_the_shifts": "The blank only adds HfO₂ to HfO₂, which should shift nothing, yet its vacuum step lies 0.26 ± 0.05 V from that of the stack with no layer, for an unknown cause. So the zero of these shifts is unsure by about that much, and those from the blank were mostly more negative than the measured ones.", "threshold_shift_of_all_cells_V": {"mean": -0.406, "standard_error": 0.067, "cells": 128, "mean_from_the_stack_with_no_layer": -0.142}, "r2SCAN": {"vacuum_step_hafnia_less_silica_eV": 0.638, "slab_gap_eV": 3.282, "highest_filled_state_shares": {"O": 0.95, "Si": 0.0, "Hf": 0.05, "Sm": 0.0, "Zr": 0.0}, "lowest_empty_state_shares": {"O": 0.71, "Si": 0.24, "Hf": 0.0, "Sm": 0.04, "Zr": 0.0}, "threshold_shift_V": -1.74, "largest_force_left_eV_per_angstrom": 0.117, "dopants": {"Sm": {"effective_coordination_number": 5.2, "oxygen_bond_angstrom": 2.317, "share_of_its_oxygens_on_Si": 0.44, "share_of_its_oxygens_on_Hf": 0.56}, "Zr": {"effective_coordination_number": 5.55, "oxygen_bond_angstrom": 2.09, "share_of_its_oxygens_on_Si": 0.08, "share_of_its_oxygens_on_Hf": 0.75}}, "Si_O_Si_bridges": 41, "oxygens_on_one_Si": 13, "O_O_bonds": 0}, "structure_from_the_learned_potentials": {"cell_angstrom": [10.5, 10.5, 29.0], "elements": "O Si O Si O O Si Si O Si O Si O O O O Si O O O O Si Si O O O Si O O O O O Si O O O O Si O O O O Si O O Si Si Si O O O Si O O Si O O O O O O Si Si O O O O O Si Si Si Si O O O O O Hf O Hf O Hf O O O O Hf O O O Hf O O O Hf Hf O O O O O Hf O O O Hf O O O O O Hf Hf Hf Hf Hf Hf O O Hf O O O O Hf Hf O Hf O O Hf O Hf O O O O Hf Hf Hf O O O O O O O Sm O O Zr O O Sm O O Sm O O Zr Sm Sm O O Sm", "tags": "110001111000001110101000011001101010100010010100000011001001111111111100121211121111221212211211111221221222122112122122212212122222111122121211111111111111111111111", "positions_angstrom": [[1.234, 9.683, 15.6], [7.64, 3.02, 10.953], [5.775, 4.204, 5.367], [0.482, 7.724, 6.01], [7.397, 4.171, 7.377], [2.809, 3.634, 9.77], [5.476, 9.679, 10.686], [1.995, 9.268, 14.207], [6.414, 3.548, 11.868], [7.151, 4.893, 5.93], [1.87, 5.605, 8.245], [2.647, 4.184, 8.256], [4.549, 8.046, 6.268], [10.038, 4.964, 7.242], [7.045, 2.739, 9.467], [5.956, 5.753, 10.677], [6.018, 6.934, 9.668], [0.224, 9.252, 5.466], [7.486, 7.676, 9.612], [6.677, 8.81, 7.381], [5.783, 9.271, 12.149], [1.114, 0.074, 5.918], [10.056, 5.0, 5.61], [2.691, 8.866, 8.171], [0.391, 0.531, 7.286], [1.133, 4.522, 11.532], [2.631, 3.825, 11.381], [0.072, 7.45, 7.586], [1.223, 1.496, 5.137], [10.276, 6.043, 9.796], [0.23, 1.662, 12.078], [8.544, 4.627, 5.106], [3.276, 8.911, 9.688], [0.797, 4.043, 5.13], [2.004, 0.134, 13.286], [3.434, 2.932, 5.421], [6.702, 10.108, 9.686], [5.918, 7.465, 6.899], [4.088, 4.281, 7.52], [10.306, 6.548, 5.128], [0.838, 8.276, 13.482], [8.363, 1.619, 7.472], [0.286, 5.98, 8.266], [8.929, 4.056, 10.904], [2.669, 10.062, 5.972], [7.075, 9.651, 16.212], [9.507, 0.617, 8.094], [7.537, 9.067, 8.727], [5.611, 6.534, 8.191], [2.092, 7.518, 5.958], [8.942, 9.605, 8.199], [4.738, 3.371, 6.324], [8.169, 1.635, 11.571], [9.844, 1.027, 9.643], [7.131, 2.637, 7.861], [1.788, 3.089, 7.384], [6.298, 9.09, 17.506], [5.706, 2.26, 7.094], [6.842, 6.506, 5.962], [5.993, 5.766, 13.277], [4.03, 10.296, 10.171], [9.574, 0.875, 11.272], [5.53, 4.906, 12.019], [4.864, 8.136, 9.952], [2.618, 2.502, 12.291], [3.913, 4.695, 11.895], [1.146, 2.331, 14.578], [2.205, 8.294, 10.645], [1.483, 1.662, 13.132], [10.139, 5.081, 11.163], [1.808, 2.898, 5.746], [3.081, 8.616, 6.606], [8.66, 9.501, 16.703], [1.951, 8.992, 23.89], [2.347, 7.566, 16.776], [5.451, 8.989, 23.886], [5.529, 0.114, 20.283], [0.464, 6.608, 19.778], [3.505, 9.439, 18.722], [3.702, 2.592, 23.452], [2.376, 2.571, 19.288], [3.603, 4.299, 19.417], [0.033, 3.192, 17.032], [2.183, 5.318, 15.047], [3.704, 4.061, 22.061], [7.203, 4.06, 22.07], [9.129, 7.472, 17.351], [1.96, 6.548, 23.835], [1.882, 0.218, 20.332], [0.201, 4.064, 22.074], [7.201, 2.587, 23.457], [6.484, 0.582, 15.752], [8.256, 7.886, 19.225], [8.951, 6.548, 23.842], [3.837, 7.726, 19.859], [0.102, 1.079, 19.695], [7.95, 3.207, 16.623], [3.292, 4.171, 17.447], [1.895, 7.888, 20.149], [1.955, 3.74, 23.882], [7.205, 1.335, 21.87], [5.906, 2.034, 16.884], [3.71, 6.59, 21.876], [0.194, 1.338, 21.876], [0.945, 0.638, 17.91], [5.454, 5.179, 22.358], [0.199, 9.31, 22.076], [7.204, 6.588, 21.879], [7.737, 5.933, 17.501], [3.7, 9.31, 22.069], [8.949, 3.739, 23.89], [9.078, 4.144, 18.185], [3.425, 5.974, 16.428], [3.703, 7.841, 23.463], [3.679, 0.962, 19.534], [0.201, 7.843, 23.47], [8.951, 5.18, 22.366], [1.89, 5.189, 20.22], [5.452, 1.296, 23.822], [7.201, 7.84, 23.466], [3.7, 1.335, 21.87], [8.934, 10.491, 20.179], [7.203, 9.307, 22.072], [5.453, 6.546, 23.836], [1.753, 9.193, 17.638], [0.2, 2.592, 23.46], [5.192, 6.488, 15.69], [5.452, 10.424, 22.353], [0.203, 6.59, 21.884], [8.949, 8.991, 23.894], [1.95, 10.427, 22.359], [5.449, 3.738, 23.883], [7.049, 9.535, 19.308], [9.136, 0.95, 14.52], [7.174, 4.053, 19.065], [0.16, 8.293, 18.393], [1.95, 1.3, 23.827], [8.95, 10.427, 22.36], [7.018, 2.309, 19.965], [1.954, 5.18, 22.36], [5.862, 7.96, 19.945], [8.947, 1.297, 23.833], [10.324, 5.803, 17.982], [5.454, 3.507, 15.717], [3.843, 6.28, 18.561], [9.52, 9.82, 11.725], [7.132, 8.761, 14.843], [0.238, 8.109, 11.387], [5.013, 2.675, 19.696], [9.3, 2.648, 19.568], [9.539, 2.659, 15.314], [9.545, 7.263, 15.425], [3.418, 8.593, 14.239], [5.374, 7.88, 13.93], [9.13, 4.404, 14.45], [5.324, 5.29, 20.328], [9.48, 9.394, 14.57], [9.904, 6.244, 12.247], [9.019, 5.477, 20.208], [7.08, 6.181, 19.636], [2.1, 2.434, 16.92], [0.294, 5.907, 14.361], [4.072, 1.35, 17.486], [7.06, 1.111, 18.44], [6.888, 5.004, 15.443]]}, "structure_after_r2SCAN": {"cell_angstrom": [10.5, 10.5, 29.0], "elements": "O Si O Si O O Si Si O Si O Si O O O O Si O O O O Si Si O O O Si O O O O O Si O O O O Si O O O O Si O O Si Si Si O O O Si O O Si O O O O O O Si Si O O O O O Si Si Si Si O O O O O Hf O Hf O Hf O O O O Hf O O O Hf O O O Hf Hf O O O O O Hf O O O Hf O O O O O Hf Hf Hf Hf Hf Hf O O Hf O O O O Hf Hf O Hf O O Hf O Hf O O O O Hf Hf Hf O O O O O O O Sm O O Zr O O Sm O O Sm O O Zr Sm Sm O O Sm", "tags": "110001111000001110101000011001101010100010010100000011001001111111111100121211121111221212211211111221221222122112122122212212122222111122121211111111111111111111111", "positions_angstrom": [[0.864, 9.958, 15.416], [7.52, 3.093, 10.946], [5.775, 4.204, 5.367], [0.482, 7.724, 6.01], [7.397, 4.171, 7.377], [2.809, 3.614, 9.752], [5.468, 9.785, 10.618], [1.696, 9.446, 14.119], [6.305, 3.625, 11.869], [7.151, 4.893, 5.93], [1.87, 5.605, 8.245], [2.647, 4.184, 8.256], [4.549, 8.046, 6.268], [10.038, 4.964, 7.242], [6.956, 2.804, 9.446], [5.844, 5.782, 10.653], [5.984, 6.968, 9.67], [0.224, 9.252, 5.466], [7.463, 7.697, 9.632], [6.677, 8.81, 7.381], [5.765, 9.435, 12.088], [1.114, 0.074, 5.918], [10.056, 5.0, 5.61], [2.691, 8.866, 8.171], [0.391, 0.531, 7.286], [1.066, 4.54, 11.426], [2.543, 3.834, 11.349], [0.072, 7.45, 7.586], [1.223, 1.496, 5.137], [10.214, 6.034, 9.769], [0.012, 1.892, 11.965], [8.544, 4.627, 5.106], [3.275, 8.952, 9.685], [0.797, 4.043, 5.13], [1.581, 0.191, 13.051], [3.434, 2.932, 5.421], [6.699, 10.161, 9.61], [5.918, 7.465, 6.899], [4.088, 4.281, 7.52], [10.306, 6.548, 5.128], [0.68, 8.283, 13.482], [8.363, 1.619, 7.472], [0.286, 5.98, 8.266], [8.818, 4.109, 10.899], [2.669, 10.062, 5.972], [6.806, 9.883, 16.232], [9.507, 0.617, 8.094], [7.537, 9.067, 8.727], [5.611, 6.534, 8.191], [2.092, 7.518, 5.958], [8.942, 9.605, 8.199], [4.738, 3.371, 6.324], [7.982, 1.658, 11.48], [9.799, 1.051, 9.625], [7.131, 2.637, 7.861], [1.788, 3.089, 7.384], [6.066, 9.167, 17.469], [5.706, 2.26, 7.094], [6.842, 6.506, 5.962], [5.81, 5.897, 13.23], [4.018, 10.365, 10.083], [9.423, 0.962, 11.241], [5.402, 4.97, 12.014], [4.866, 8.201, 9.92], [2.473, 2.525, 12.267], [3.791, 4.737, 11.88], [0.877, 2.426, 14.473], [2.238, 8.314, 10.66], [1.229, 1.774, 13.047], [10.06, 5.102, 11.181], [1.808, 2.898, 5.746], [3.081, 8.616, 6.606], [8.399, 9.729, 16.656], [1.468, 9.04, 23.816], [1.727, 7.601, 16.345], [4.968, 9.038, 23.812], [4.889, -0.033, 20.203], [0.062, 6.749, 19.754], [2.944, 9.537, 18.512], [3.219, 2.641, 23.378], [2.018, 2.755, 19.151], [3.217, 4.425, 19.502], [-0.284, 3.352, 17.033], [1.893, 4.98, 15.548], [3.221, 4.11, 21.987], [6.72, 4.109, 21.996], [8.705, 7.665, 17.35], [1.477, 6.597, 23.76], [1.443, 0.355, 20.249], [-0.282, 4.113, 21.999], [6.717, 2.636, 23.382], [6.182, 0.803, 15.832], [7.889, 7.987, 19.25], [8.467, 6.596, 23.767], [3.339, 8.077, 19.895], [-0.349, 1.122, 19.587], [7.652, 3.314, 16.58], [3.491, 4.334, 17.561], [1.429, 8.008, 20.328], [1.472, 3.789, 23.808], [6.722, 1.384, 21.796], [5.554, 2.283, 16.91], [3.226, 6.639, 21.802], [-0.29, 1.387, 21.801], [0.496, 0.701, 17.818], [4.971, 5.228, 22.284], [-0.284, 9.359, 22.002], [6.721, 6.637, 21.805], [7.348, 6.098, 17.468], [3.216, 9.358, 21.995], [8.466, 3.788, 23.816], [8.725, 4.266, 18.168], [3.114, 6.161, 16.604], [3.219, 7.89, 23.388], [3.225, 1.11, 19.417], [-0.282, 7.892, 23.395], [8.468, 5.229, 22.292], [1.382, 5.258, 20.157], [4.969, 1.345, 23.748], [6.718, 7.889, 23.392], [3.217, 1.384, 21.796], [8.484, 10.546, 20.115], [6.72, 9.356, 21.997], [4.969, 6.594, 23.761], [1.293, 9.348, 17.371], [-0.284, 2.641, 23.386], [4.78, 6.639, 15.674], [4.969, 10.472, 22.279], [-0.28, 6.639, 21.81], [8.466, 9.04, 23.82], [1.466, 10.476, 22.284], [4.965, 3.787, 23.808], [6.609, 9.619, 19.347], [8.791, 1.171, 14.37], [6.705, 4.121, 18.852], [-0.148, 8.412, 18.31], [1.466, 1.349, 23.752], [8.466, 10.476, 22.285], [6.638, 2.497, 19.958], [1.471, 5.229, 22.286], [5.415, 7.95, 19.794], [8.464, 1.346, 23.759], [9.907, 5.976, 17.906], [5.182, 3.567, 15.519], [3.151, 6.573, 18.638], [9.382, 9.922, 11.725], [6.819, 9.016, 14.838], [0.161, 8.158, 11.341], [4.603, 2.714, 19.806], [8.857, 2.728, 19.511], [9.245, 2.794, 15.305], [9.084, 7.411, 15.405], [3.191, 8.988, 14.225], [5.095, 8.061, 13.908], [8.94, 4.553, 14.471], [4.927, 5.337, 20.25], [9.106, 9.558, 14.387], [9.857, 6.252, 12.269], [8.568, 5.502, 20.112], [6.648, 6.268, 19.549], [1.934, 2.87, 16.703], [0.165, 6.1, 14.667], [3.736, 1.508, 17.417], [6.575, 1.194, 18.528], [6.631, 5.157, 15.399]]}, "notes_on_the_results": {"known_limit": "Where our DFT code holds a lanthanide's 4f shell in the core, it uses pslibrary's PAW files with an added f projector. That projector was set by agreement with VASP, so a repeat in VASP isn't wholly independent. "}, "run_times": ["melt and quench of 2 cells with the learned potential PET-MAD, 64 runs (165 atoms): 2,221 to 6,675 s each on 4 vCPUs (AMD EPYC, Intel Xeon).", "r²SCAN relaxation in our DFT code, 128 runs (165 atoms): 161 to 1,222 s each on 16 vCPUs (AMD EPYC, Intel Xeon).", "HSE06 single point in our DFT code, 4 runs (165 atoms): 526 to 1,057 s each on 16 vCPUs (AMD EPYC, Intel Xeon)."]}